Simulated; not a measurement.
{"formula": "C14H10O4Sn", "space_group": "P-1", "property": "Mössbauer parameters", "of": {"nucleus": "119Sn"}, "method": {"name": "r²SCAN+rVV10", "program": "dft", "known_error": "In our tests its isomer shifts missed 27 measured ones by 0.12 mm/s on average, and its splittings were typically a quarter off, and too large for tin(II)."}, "notes": ["The parameters are for atoms at rest. Velocities are for the γ ray of 23.87 keV. The splitting has the sign of eQVzz, for the excited level's tabulated quadrupole moment Q of −132 mb (Stone, IAEA, INDC(NDS)-0833, 2021).", "The isomer shift is against CaSnO₃ or SnO₂, from the density at the nucleus by a straight line that is fitted to the measured shifts of 27 sites. How well it ranks similar crystals hasn't been tested.", "Spin–orbit coupling is left out, which can move the gradients at and beside Sn. In our tests it moved some heavy elements' by next to nothing, and Bi's in Bi₂Se₃ by over half.", "The remaining notes are on the crystal's structure and ground state.", "In a crystal of molecules, the gap in r²SCAN+rVV10 was typically 35 to 45% narrower than by G₀W₀ in our tests."], "values": {"sites": {"Sn": {"isomer_shift_mm_per_s": 2.98, "quadrupole_splitting_mm_per_s": 2.37, "Vzz_1e21_V_per_m2": -27.3, "asymmetry": 0.55, "Vzz_axis": "at 45° to its shortest bond (to O)"}}}, "structure": {"cell": {"a": 7.422, "b": 7.412, "c": 11.767, "alpha": 78.84, "beta": 85.41, "gamma": 74.39}, "sites": [["Sn", "2i", 0.0998, 0.0662, 0.2827], ["H", "2i", 0.0603, 0.2973, 0.543], ["H", "2i", 0.0871, 0.5077, 0.1712], ["H", "2i", 0.1314, 0.4783, 0.3661], ["H", "2i", 0.2027, 0.3723, 0.0106], ["H", "2i", 0.2602, 0.117, 0.6882], ["H", "2i", 0.281, 0.6473, 0.6314], ["H", "2i", 0.3513, 0.4974, 0.8424], ["H", "2i", 0.3616, 0.0323, 0.9094], ["H", "2i", 0.4267, 0.7944, 0.8014], ["H", "2i", 0.425, 0.4997, 0.2903], ["C", "2i", 0.1522, 0.5944, 0.1038], ["C", "2i", 0.1517, 0.7698, 0.1317], ["C", "2i", 0.2072, 0.292, 0.5247], ["C", "2i", 0.2201, 0.5143, 0.0064], ["C", "2i", 0.2207, 0.9214, 0.0562], ["C", "2i", 0.2486, 0.3952, 0.419], ["C", "2i", 0.3085, 0.5882, 0.9072], ["C", "2i", 0.313, 0.9073, 0.9475], ["C", "2i", 0.3268, 0.1809, 0.611], ["C", "2i", 0.3482, 0.8011, 0.4735], ["C", "2i", 0.3512, 0.7636, 0.8827], ["C", "2i", 0.4006, 0.6785, 0.5797], ["C", "2i", 0.425, 0.4075, 0.3743], ["C", "2i", 0.4779, 0.8654, 0.3837], ["O", "2i", 0.0839, 0.8052, 0.2323], ["O", "2i", 0.1744, 0.8625, 0.4505], ["O", "2i", 0.1952, 0.0759, 0.0955], ["O", "2i", 0.4013, 0.9747, 0.2913]], "relaxed_in": "r²SCAN+rVV10", "starting_structure": "a measured one from the Crystallography Open Database"}, "ground_state": {"method": "r²SCAN+rVV10", "program": "dft", "energy_above_hull_meV_per_atom": 261, "magnetic_order": "none"}, "notes_on_the_results": {"notes": ["By Löwdin's projections, Sn's valence shell holds 1.72 s and 1.38 p electrons, of which the p orbital along the axis of Vzz holds 0.70 electrons, and the two across it 0.34 each on average. These counts move charge from anions to cations, so they compare only between sites with like neighbours, and to about 0.03 electron. In our tests such counts followed large changes of a gradient, but not always those of about 10%. In a few test crystals an s electron was worth about +3.6 mm/s of shift, and a p electron −0.4."]}, "run_times": {"this_property": ["r²SCAN+rVV10 single point with electric field gradients (58 atoms, 75 k-points): 29 s on 16 vCPUs (AMD EPYC).", "r²SCAN+rVV10 single point (58 atoms, 75 k-points): 57 s on 16 vCPUs (AMD EPYC).", "Together these used 23 vCPU-minutes."]}}